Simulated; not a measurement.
{"formula": "La8As3NSe4", "space_group": "R-3m", "property": "optical response and colour of a metal", "method": {"name": "r²SCAN+rVV10", "program": "dft", "known_error": "In our tests on 21 metals, its reflectance near 633 nm missed the measured one by 4 percentage points in the median, but by 19 to 28 in copper, TiN and AuAl₂, and in an earlier test by 38 in VN."}, "notes": ["The spectrum is that of independent particles, without local fields or spin–orbit coupling. The free electrons' damping isn't calculated, but taken as 0.1 eV. The transitions between bands are smeared by 0.1 eV, and their lifetimes, which would smooth peaks and dips, are left out.", "A reflectance is a flat surface's at normal incidence, and the colour is that of its mirror reflection in daylight. They and ε are means over polarisations. The film is free-standing and has that mean ε, and the sunlight is AM1.5G. The sphere is far smaller than the wavelength, and a value for a range is a mean over photon energy. The dip is the lowest clear local minimum from 390 to 750 nm, and its place is only rough.", "r²SCAN+rVV10 misplaces the f levels of La, so the transitions from or to them are unreliable.", "The lowest plasmon is taken as the first energy at which ε₁ rises through zero with an ε₂ under 2, or under 5 if that zero is sharp. The strongest peak of energy loss can lie far higher."], "structure": {"cell": {"a": 8.486, "c": 21.089}, "sites": [["La", "6c", 0, 0, 0.2476], ["La", "18h", 0.1557, 0.8443, 0.5753], ["As", "9d", 0.5, 0, 0.5], ["N", "3b", 0, 0, 0.5], ["Se", "3a", 0, 0, 0], ["Se", "9e", 0.5, 0, 0]], "relaxed_in": "r²SCAN+rVV10", "starting_structure": "a calculated one from the Alexandria database"}, "values": {"unscreened_plasma_energy_of_free_electrons_eV": 3.12, "least_unscreened_plasma_energy_over_polarisations_eV": 2.96, "polarisation_of_plasmon_and_onset": "none, as they are those of the mean ε", "lowest_plasmon_eV": 1.53, "interband_onset_eV": null, "width_of_clear_window_above_plasmon_eV": 0.0, "reflectance_percent": {"450 nm": 27, "550 nm": 23, "633 nm": 15, "650 nm": 14}, "permittivity_at_633_nm": {"ε1": 5.0, "ε2": 1.2}, "dip_in_reflectance": {"wavelength_nm": 740, "reflectance_percent": 6}, "interband_ε2": {"0.5 eV": 22, "0.75 eV": 12, "1 eV": 4.9, "1.25 eV": 2.5, "1.5 eV": 1.4, "2 eV": 1.2, "3 eV": 5.2, "5 eV": 7.5}, "colour_CIELAB": {"L*": 54, "a*": -9, "b*": -7, "C*": 11}, "sunlight_absorbed_by_an_opaque_piece_percent": 62, "daylight_through_a_10_nm_film_percent": 70, "width_of_hyperbolic_range_eV": 0.0, "absorption_of_a_small_sphere_in_water_um2_per_um3": {"400 to 700 nm": 8.1, "700 to 1350 nm": 21}, "mean_interband_ε2_from_800_to_2500_nm": 6.9}, "ground_state": {"method": "r²SCAN+rVV10", "program": "dft", "energy_above_hull_meV_per_atom": 60, "magnetic_order": "none"}, "notes_on_the_results": {"notes": ["The free electrons' plasma energy is 3.12 eV (3.2 across c and 3.0 along c). With the transitions between bands, the lowest plasmon lies at 1.53 eV, where the mean ε₁ rises through zero and ε₂, with the free electrons' part, is 1.6.", "Up to 8 eV, the mean ε₂ of the transitions between bands has a local peak of 8.8 at 4.3 eV. It is already over 1 at 0.3 eV, the lowest energy that is looked at, so no onset is given. But it falls under 1 higher up. Counting only energies below 5 eV, it stays there longest from 1.65 eV, and that stretch ends at 1.93 eV. It is over 1 at the plasmon, so no clear window, in which it would stay under 1, opens there.", "Between 0.5 and 5 eV, a small sphere of it in water absorbs with its most prominent peak at 1.33 eV, where its cross-section for each volume is 54 μm² per μm³ and ε is −3.0 + 2.3i. The sphere's plasmon needs ε₁ near −3.5 and a small ε₂.", "From 6.47 eV to 6.68 eV, ε₁ is negative for one polarisation and positive for another. But to count as hyperbolic it has to be larger in size than ε₂ in both, and no such range is 0.05 eV wide. Within that stretch it comes nearest at 6.64 eV, where ε is 0.23 + 8.0i across c and −0.18 + 7.5i along c."]}, "run_times": {"this_property": ["r²SCAN+rVV10 single point with independent-particle optics (16 atoms, 5×5×5 k-mesh, 318 bands, k·p interpolation between the k-points): 4.2 min on 16 vCPUs (Intel Xeon)."]}}